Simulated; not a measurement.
{"formula": "CsNaTcCl6", "space_group": "P-31c", "property": "band gap", "method": {"name": "HSE06, without phonons or spin–orbit coupling", "program": "dft", "known_error": "In our one test on a magnet of a 4d or 5d metal HSE06's gap was about 2 eV wider than the measured one, and in 44 magnetic insulators of 3d metals it missed by 0.7 eV on average."}, "notes": ["Whether the gap is direct is judged in the zone of the magnetic cell, which is twice as large as the crystal's primitive cell and folds its bands.", "Excitations within a partly filled d shell can absorb light far below this gap.", "The remaining notes are on the crystal's structure and ground state.", "r²SCAN+rVV10 can choose the wrong magnetic order, or give one to a crystal that really has none."], "structure": {"cell": {"a": 6.734, "c": 14.97}, "sites": [["Cs", "2b", 0, 0, 0], ["Na", "2c", "1/3", "2/3", 0.25], ["Tc", "2d", "2/3", "1/3", 0.25], ["Cl", "12i", 0.0429, 0.3864, 0.658]], "relaxed_in": "r²SCAN+rVV10", "starting_structure": "a calculated one from the Alexandria database"}, "values": {"band_gap_eV": 3.41, "gap_type": "direct", "least_direct_gap_eV": 3.41}, "ground_state": {"method": "r²SCAN+rVV10", "program": "dft", "energy_above_hull_meV_per_atom": 74, "band_gap_eV": 2.21, "magnetic_order": "antiferromagnetic"}, "run_times": {"this_property": ["HSE06 single point with band energies (36 atoms, 4 k-points, bands at 6 k-points, spin-polarised): 1.9 min on 32 vCPUs (Intel Xeon)."]}}